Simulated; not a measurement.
{"fragment": "Rh(Me-amd)", "formula": "RhC4H9N2", "covered_by": "Si*, 24 in the cell, or 15.2 a nm²", "abbreviations": {"Me-amd": "N,N'-dimethylacetamidinate, C4H9N2"}, "face": "MnP-type RhSi(011)", "about": "Part of a network of reactions for the thermal atomic layer deposition of RhSi on itself. The slab was cut from the crystal at rev-vdW-DF2's lattice (a = 5.570, b = 3.107, c = 6.393 Å), and is 7.0 Å thick, with its lowest 50% of atoms held and Si outermost. In rev-vdW-DF2 it had the lowest surface energy of 38 endings of 9 low-index faces that aren't polar, each in its smallest cell, at chemical potentials midway between those of the film's equilibria with its two neighbouring solids. In rev-vdW-DF2's tests of this slab with Cl, CO and an adatom, a finer k-mesh than the energies' moved an energy of adsorption by up to 0.02 eV (1.2%), and more held layers by 0.05 eV (3.8%), where the percentages are of those energies' mean size. The film is taken to be this form of the crystal, though it may grow in another, or be amorphous.", "method": "Plane-wave PAW DFT in our DFT code. rev-vdW-DF2 made the structures and vibrations, from starts that learned potentials proposed, and r²SCAN+rVV10, optB88-vdW and RPBE are single points on those structures. optB88-vdW is close kin to rev-vdW-DF2, so their agreement shows little. RPBE has no dispersion, so it binds large fragments too weakly, to the slab and to each other. A star marks what is adsorbed. Energies are electronic, with no zero-point energy unless they say so. PET-MAD ran with D3 dispersion. The slab is Rh48Si48, with its lowest 48 atoms held, in a cell of 1.58 nm² by 27.5 Å, with a dipole correction. Its k-mesh is 2×2 shifted for structures and 2×2 shifted for energies, which are extrapolated from a Gaussian smearing of 0.2 eV. Each energy had a search for lower electronic states. rev-vdW-DF2's also tested for a magnet, and the other methods have spin only where it found one. In a bond or a structure the slab's atoms are marked (s) and the layer's (l), and z is from the slab's highest atom under the layer alone. Atoms count as bonded within 1.22 times the sum of their covalent radii plus 0.1 Å, and hollows of different stacking aren't told apart. Wavenumbers are with the slab held still, so by the reduced mass the stretch of a bond to one of its atoms is too low, by up to about half where that atom is much the lighter. The layer is held still too, so the stretch of a heavy atom's bond to one of its light atoms can be several times too low. The layer serves as the surface. Its atoms stay near their places in the lowest arrangement found in which all touch the slab, and none of the slab's moves by over about 1.8 Å. Each energy is taken against that layer alone. Whatever the equation names is added to the whole layer. Whether such a layer would form, or last at a process's temperature, isn't tested here.", "the_layer_alone_in_rev-vdW-DF2": {"copies_by_their_bonds": {"Si to 2 Rh and 1 Si": 8, "Si to 1 Si": 7, "Si to 1 Rh and 1 Si": 5, "Si to 1 Rh and 2 Si": 4}, "contacts_of_bonding_length_between_copies": {"Si–Si": 34}}, "known_errors": ["Against 9 binding energies of H, O and small molecules on Ru, Rh and Ir, derived from measurements, the mean absolute error was 0.33 eV (29% of the mean size) in rev-vdW-DF2, 0.49 (43%) in r²SCAN+rVV10, 0.33 (29%) in optB88-vdW and 0.29 (25%) in RPBE. In rev-vdW-DF2, all of them were too strong. RPBE's error is mostly that of NH₃ and two alkanes, which it binds too weakly or not at all. In rev-vdW-DF2, 7 differences between them of over 0.2 eV (0.61 on average) were 25% off, and 100% had the right sign. So rev-vdW-DF2 missed our pass mark (0.2 eV and 25%, with differences under 50% off and 85% right in sign). Trends between faces are barely tested. No measured case had a halogen, a precursor or a large ligand, or was on Mo or a compound.", "In all 26 whole reactions that were checked against tabulated enthalpies (of metal halides, carbonyls and RuO₄), all four methods put the way from the gaseous precursor to the film too far uphill, by a mean 1.6 to 1.9 eV a molecule (47% to 57% of the mean size). Their spread doesn't show this error, and how it's shared among the steps is unknown.", "That check is of clean faces. Among spectators only two values were checked, water's binding among O on Ru and CO's barrier to burning among O on Rh (with 0.44 of a layer, against the measured 0.5), and the mean absolute error was 0.18 eV (20% of the mean size) in rev-vdW-DF2, 0.33 (37%) in r²SCAN+rVV10, 0.18 (21%) in optB88-vdW and 0.27 (30%) in RPBE. These are too few for a pass.", "A lower arrangement may exist. A fragment that is no step's reactant has seldom had such a start.", "Of 161 random states and tops on covered faces, a search twice as long from another seed found one lower by over 0.1 eV for 29 (18%), by 1.12 eV at most, and only a higher one for 25. It found one for 1 of the 2 that had none.", "In 14 random cases with no spin in the narrower cells, VASP's r²SCAN+rVV10 gave the saddles' heights over their two ends within 0.008 eV of this program's on average (1.0% of their mean size), and 0.04 eV at worst."], "search": "The learned potential PET-MAD relaxed 112 starts, and then 96 changes to the lowest. Another learned potential relaxed the lowest again, with more starts. DFT relaxed 3 of the proposed structures.", "reaction": "Rh(solid) + 4 CH4(g) + 2 NH3(g) → Rh(Me-amd)* + 6.5 H2(g)", "its_energy_eV": {"covered": {"rev-vdW-DF2": 1.88, "r²SCAN+rVV10": 2.15, "optB88-vdW": 1.76, "RPBE": 3.44, "range": "1.68 eV, 73% of their mean size (0.39 eV without RPBE)", "signs": "agree"}, "clean": {"rev-vdW-DF2": 3.01, "r²SCAN+rVV10": 3.45, "optB88-vdW": 2.82, "RPBE": 4.8}}, "rise_from_the_clean_face_eV": {"rev-vdW-DF2": -1.13, "r²SCAN+rVV10": -1.3, "optB88-vdW": -1.07, "RPBE": -1.36, "range": "0.29 eV, 24% of their mean size (0.23 eV without RPBE)", "signs": "agree"}, "in_rev-vdW-DF2": {"bonded": "Rh to 5 Si; N to 1 Si", "bonded_on_the_clean_face": "Rh to 4 Rh and 2 Si; N to 1 Si", "bonds_to_the_slab_Å": {"Rh1–Si(l)": [2.32, 2.33, 2.33, 2.49], "Rh1–Si(s)": [2.43], "N6–Si(l)": [1.8]}, "own_bonds_Å": {"C2–N6": 1.46, "N6–C7": 1.37, "C7–C8": 1.5, "Rh1–N12": 2.17, "C7–N12": 1.31, "N12–C13": 1.46}, "bader_charge_e": -1.54, "bader_charges_e": {"Rh1": -0.91, "C2": 0.34, "N6": -1.42, "C7": 1.02, "C8": 0.02, "N12": -1.1, "C13": 0.34}, "work_function_eV": {"the_layer_alone": 4.76, "with_it": 3.89}, "structure_Å": "Rh1 0.00 0.00 2.31; C2 2.91 -2.52 4.84; H3 3.76 -2.04 5.37; H4 3.34 -3.14 4.04; H5 2.39 -3.19 5.54; N6 2.01 -1.54 4.24; C7 1.24 -0.72 5.02; C8 1.47 -0.76 6.51; H9 2.54 -0.64 6.74; H10 1.15 -1.73 6.91; H11 0.91 0.02 7.03; N12 0.36 0.07 4.44; C13 -0.42 1.02 5.24; H14 -1.02 0.51 6.01; H15 0.22 1.77 5.72; H16 -1.11 1.54 4.57; Si(s) 0.85 -0.07 0.03; Si(l) -1.97 0.01 1.08; Si(l) -1.07 -2.19 1.80; Si(l) 0.10 2.14 1.40; Si(l) 1.94 -1.27 2.47"}, "run_times": ["a search for a fragment's layers with the learned potential PET-MAD (132 atoms): 6,828 s on 16 vCPUs (AMD EPYC).", "anneals by molecular dynamics, and relaxations with a learned potential, and not DFT (120 atoms): 67 s on one shared H100.", "relaxations with a learned potential, and not DFT, 2 runs (120 to 136 atoms): 1 to 41 s each on one shared H100.", "rev-vdW-DF2 relaxation of a slab in our DFT code, 8 runs (120 to 136 atoms): 104 to 719 s each on 16 vCPUs (AMD EPYC, Intel Xeon).", "rev-vdW-DF2 single point on a slab in our DFT code, with a search for lower electronic states, 5 runs (120 to 136 atoms): 88 to 606 s each on 16 vCPUs (AMD EPYC, Intel Xeon).", "a search for a fragment's poses with the learned potential PET-MAD (136 atoms): 2,807 s on 16 vCPUs (Intel Xeon).", "r²SCAN+rVV10 single point on a slab in our DFT code, with a search for lower electronic states, 2 runs (120 to 136 atoms): 208 to 299 s each on 16 vCPUs (AMD EPYC, Intel Xeon).", "optB88-vdW single point on a slab in our DFT code, with a search for lower electronic states, 2 runs (120 to 136 atoms): 79 to 81 s each on 16 vCPUs (Intel Xeon).", "RPBE single point on a slab in our DFT code, with a search for lower electronic states, 2 runs (120 to 136 atoms): 33 to 60 s each on 16 vCPUs (AMD EPYC, Intel Xeon).", "rev-vdW-DF2 force constants of an adsorbate by finite differences in our DFT code, 3 runs (136 atoms): 764 to 1,029 s each on 16 vCPUs (AMD EPYC)."]}